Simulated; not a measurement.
{"material": "amorphous Hf₅₁Ba₂₈Ti₂₁ oxide", "nominal_atomic_percent": {"Ba": 10.29, "Hf": 18.75, "O": 63.24, "Ti": 7.72}, "how_its_cells_were_made": "The learned potential PET-MAD-S 1.6 cooled 6 melts of about 101 atoms (starting temperature 4300 to 4500 K) at 95 to 99 K/ps, with its pressure corrected to DFT's, to 45% of their starting temperature, and then to 300 K in a few ps. VASP, in r²SCAN+rVV10 without spin, then relaxed each glass's atoms and volume at 0 K. Springs kept the hot anions from pairing. So fast a quench leaves more disorder than a real glass has, and the composition may really crystallise or unmix.", "cell": "Number 5 of 6. One cell's values scatter about the glass's.", "atoms_in_the_cell": {"Ba": 10, "Hf": 19, "O": 64, "Ti": 8}, "structure": {"method": "A learned potential's quench, last relaxed in r²SCAN+rVV10 by our DFT code.", "cubic_cell_side_angstrom": 11.495, "positions_angstrom": {"Ba": [[9.29, 6.88, 3.86], [10.29, 0.44, 2.39], [3.03, 9.75, 0.72], [2.53, 2.05, 6.83], [5.44, 3.64, 9.03], [5.57, 6.28, 2.34], [5.03, 9.03, 5.61], [9.3, 3.57, 7.71], [1.44, 10.01, 5.17], [2.52, 1.73, 2.3]], "Hf": [[5.95, 1.31, 5.9], [10.65, 5.35, 10.51], [1.9, 8.37, 8.65], [11.47, 2.91, 4.65], [3.43, 6.46, 10.91], [10.93, 11.2, 8.2], [5.8, 8.5, 9.77], [7.7, 6.53, 11.16], [10.53, 7.79, 7.38], [5.81, 0.58, 10.97], [1.94, 3.72, 10.4], [4.14, 10.77, 8.54], [11.43, 4.55, 2.09], [6.0, 4.52, 5.45], [8.63, 9.89, 5.35], [8.24, 3.36, 0.38], [7.73, 9.37, 1.48], [1.14, 5.16, 7.79], [8.96, 0.14, 10.77]], "O": [[10.12, 4.43, 3.76], [10.32, 8.76, 5.56], [5.45, 6.79, 11.05], [8.13, 2.68, 2.28], [7.19, 2.8, 5.13], [0.1, 6.52, 2.62], [4.42, 4.71, 4.08], [5.6, 9.47, 8.05], [7.4, 11.29, 0.69], [9.57, 9.91, 0.46], [10.92, 10.93, 10.2], [1.52, 4.31, 3.75], [2.07, 1.91, 11.04], [0.66, 8.47, 10.37], [6.99, 4.93, 0.64], [1.09, 11.41, 0.76], [6.93, 2.26, 10.8], [4.63, 1.1, 9.41], [9.54, 11.16, 6.71], [1.2, 9.1, 2.72], [2.63, 5.14, 6.34], [3.69, 8.16, 9.73], [4.9, 3.01, 6.33], [0.13, 3.94, 9.4], [2.71, 7.13, 4.12], [3.55, 10.79, 3.35], [9.86, 4.63, 0.89], [0.19, 3.82, 6.47], [9.68, 2.09, 4.68], [3.0, 9.44, 7.35], [7.4, 5.02, 3.99], [9.37, 0.97, 8.86], [2.6, 3.83, 8.56], [2.87, 7.15, 1.19], [0.88, 4.91, 0.27], [4.41, 0.22, 6.73], [7.33, 8.65, 11.05], [3.68, 4.52, 11.07], [2.38, 10.62, 9.79], [7.1, 1.77, 7.62], [1.06, 1.26, 4.76], [7.31, 11.2, 9.53], [0.4, 9.53, 7.71], [5.85, 0.66, 3.99], [1.02, 7.19, 7.14], [7.07, 4.81, 7.2], [0.13, 2.61, 2.47], [9.7, 8.97, 8.88], [7.57, 8.39, 5.93], [0.85, 0.96, 8.51], [7.11, 11.07, 6.21], [5.87, 9.45, 2.35], [9.74, 7.15, 11.03], [10.82, 6.14, 8.62], [8.63, 9.86, 3.33], [9.59, 1.73, 0.14], [7.86, 7.34, 1.62], [9.11, 6.47, 6.67], [5.78, 6.53, 5.94], [5.03, 10.24, 10.52], [2.04, 6.25, 9.42], [7.08, 7.03, 8.91], [8.73, 4.73, 10.16], [4.68, 0.6, 1.16]], "Ti": [[5.16, 11.15, 2.71], [8.46, 3.38, 3.87], [10.42, 8.85, 10.57], [7.9, 0.23, 7.87], [1.64, 7.45, 2.62], [1.21, 0.34, 10.52], [2.8, 5.32, 4.62], [7.32, 6.69, 7.08]]}}, "density": {"method": "The volume that VASP's r²SCAN+rVV10 gave after the learned potential's quench.", "known_error": "It was 4% from the measured density (root mean square) in 45 oxide glasses and dense films.", "g_per_cm3": 6.75}, "thermal_conductivity": {"method": "Calculated by the harmonic theory of Allen and Feldman, in r²SCAN+rVV10 without spin, by our plane-wave PAW DFT code. That relaxed the cell's atoms again at its volume, to 0.003 eV/Å, and found its force constants by perturbation theory, at 500 eV and Γ. They were interpolated to 4×4×4 wavevectors, with the long-ranged forces of the Born charges. A mode's diffusivity sums its couplings to the others by the heat flux, and we gave that sum's delta function a Gaussian's standard deviation of 1 meV, which is four spacings of the lower half of the modes. The modes have Bose–Einstein statistics, and the structure is frozen at every temperature. Anharmonicity, the long free paths of sound waves, any electrons' heat and a film's interfaces are left out.", "known_error": "It usually reads low, and it failed its check on films. For about 55 bulk oxide glasses at room temperature, it gave a median 0.8 of the measured value, and 0.65 to 1.1 for eight in ten. About a quarter of those were measured as diffusivities, which we multiplied by our own heat capacities. For 19 oxide and nitride films the median was 0.8 too, but that range was 0.5 to 1.6, and it predicted the changes between one laboratory's films no better than assuming none. In–Zn and In–Ga–Zn oxides read 0.45 to 0.75, and no oxide of Hf or Zr could be checked. Other temperatures are nearly unchecked, and the cold values can be much lower still, as Si₃N₄'s was at 100 K.", "at_300_k_w_per_m_k": 0.577, "along_x_y_and_z_at_300_k_w_per_m_k": [0.59, 0.568, 0.571], "by_temperature_w_per_m_k": {"100 K": 0.308, "150 K": 0.406, "200 K": 0.481, "250 K": 0.536, "300 K": 0.577, "400 K": 0.628, "500 K": 0.657, "600 K": 0.674}}, "dielectric_response": {"method": "Perturbation theory in r²SCAN+rVV10 by our DFT code, on a shifted 2×2×2 mesh, with the ions' part from the harmonic modes at Γ. One soft mode can dominate that part in a cell.", "known_error": "These weren't themselves checked against measurements. In 356 oxide cells both constants were a median 2% above those of a method in VASP, whose static constant erred by about 25% against measured oxides. That one was 1.6 to 1.8 times too high for five of nine films with much La or Zr, and only 0.4 to 0.6 of the four highest measured constants, those of Nb₂O₅, SrTa₂O₆, LaLuO₃ and a bismuth borate.", "electronic_dielectric_constant": 3.87, "static_dielectric_constant": 14.9, "mean_born_charges_e": {"Ba": 2.8, "Hf": 4.73, "O": -2.34, "Ti": 4.02}}, "run_times": ["r²SCAN+rVV10 relaxation, perturbation theory with a field and Allen–Feldman sums in our DFT code (101 atoms): 848 s on 16 vCPUs (AMD EPYC)."]}